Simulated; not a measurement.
{"formula": "Ti2ZnN", "space_group": "R-3m", "property": "a calculation that gave no result", "of": {"calculation": "a core-hole calculation", "settings": {"element": "Ti", "functional": "hse06"}}, "method": {"name": "a core-hole calculation in HSE06, for the crystal as relaxed in r²SCAN", "program": "dft"}, "structure": {"cell": {"a": 2.995, "c": 19.947}, "sites": [["Ti", "6c", 0, 0, 0.2237], ["Zn", "3a", 0, 0, 0], ["N", "3b", 0, 0, 0.5]], "relaxed_in": "r²SCAN", "starting_structure": "a calculated one from the Alexandria database"}, "ground_state": {"method": "r²SCAN", "program": "dft", "energy_above_hull_meV_per_atom": 41, "magnetic_order": "none"}, "notes_on_the_results": {"notes": ["The DFT code gave no binding energy, since with the hole the supercell's moments or occupations changed by more than it allows for a hole.", "The remaining notes are on the crystal's structure and ground state.", "The crystal lies 41 meV per atom above another structure of this formula, one from the Materials Project in space group Cmcm."]}, "run_times": {"this_calculation": ["HSE06 single point (4 atoms, 512 k-points): 10 s on 16 vCPUs (AMD EPYC).", "HSE06 ΔSCF core-level binding energy from a ground state and a spin-polarised core-hole run, with its final state rejected (64 atoms, 32 k-points): 84 min on 32 vCPUs (Intel Xeon).", "Together these used 45 vCPU-hours."]}}